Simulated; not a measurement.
{"formula": "NbNiIn", "space_group": "I4mm", "property": "plasma frequency and Fermi velocity", "method": {"name": "r²SCAN", "program": "The DFT code and BoltzTraP2 26.3.1", "known_error": "In our tests on 28 metals, its plasma frequencies missed the measured ones by 13% in the median and were mostly too high, most of all in the magnets Fe and FeSn, at 1.7 and 2.6 times the measured."}, "notes": ["BoltzTraP2 interpolated the bands from 351 irreducible k-points. The sums over the Fermi surface are at 300 K, without spin–orbit coupling. The plasma frequency is Drude's, unscreened. All electrons are taken to have one mean free path λ, which isn't calculated. Correlations that make electrons heavier are left out."], "values": {"plasma_frequency_eV": 4.22, "rms_fermi_velocity_1e5_m_per_s": 3.7, "resistivity_times_mean_free_path_1e-16_ohm_m2": 11.7, "lowest_plasma_frequency_eV": 4.14, "highest_plasma_frequency_eV": 4.37, "resistivity_times_mean_free_path_along_best_axis_1e-16_ohm_m2": 11.2, "resistivity_times_mean_free_path_along_worst_axis_1e-16_ohm_m2": 12.8}, "structure": {"cell": {"a": 2.97, "c": 11.041}, "sites": [["Nb", "2a", 0, 0, 0], ["Ni", "2a", 0, 0, 0.3564], ["In", "2a", 0, 0, 0.7003]], "relaxed_in": "r²SCAN", "starting_structure": "a calculated one from the Materials Project"}, "ground_state": {"method": "r²SCAN", "program": "dft", "energy_above_hull_meV_per_atom": 116, "magnetic_order": "none"}, "notes_on_the_results": {"notes": ["The plasma frequency is 4.14 eV in the ab plane and 4.37 along c, with a root mean square of 4.22. On their own k-mesh, these sums have 0.81 states per eV and atom at the Fermi level.", "The resistivity times λ is 11.2 × 10⁻¹⁶ Ω m² in the ab plane and 12.8 along c, with a harmonic mean of 11.7."]}, "run_times": {"this_property": ["r²SCAN single point with band energies, 3 runs (3 atoms, 1,125 k-points): from 8 s (bands at 161 k-points) to 19 s (bands at 320 k-points) on 4 vCPUs (Intel Xeon), summing to 38 s.", "BoltzTraP2, band interpolation and Boltzmann transport, 2 runs (3 atoms, 3 bands): 7 s (351 irreducible k-points) and 8 s (161 irreducible k-points) on 4 vCPUs (AMD EPYC).", "Together these used 3.5 vCPU-minutes."]}}